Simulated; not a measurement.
{"step": "Rh(C2H4)2(Cp)* + H* → Rh(C2H4)2* + CpH*", "abbreviations": {"CpH": "cyclopentadiene, C5H6", "Cp": "cyclopentadienyl, C5H5"}, "face": "RhAl(110)", "about": "Part of a network of reactions for the thermal atomic layer deposition of RhAl on itself. The slab was cut from the crystal at rev-vdW-DF2's lattice (a = 2.990 Å), and is 6.4 Å thick, with its lowest 50% of atoms held and Al and Rh outermost. In rev-vdW-DF2 it had the lowest surface energy of 8 endings of 5 low-index faces that aren't polar, each in its smallest cell, at chemical potentials midway between those of the film's equilibria with its two neighbouring solids. In rev-vdW-DF2's tests of this slab with Cl, CO and an adatom, a finer k-mesh than the energies' moved an energy of adsorption by up to 0.04 eV (2.3%), a wider cell (where the site was the same) by 0.009 eV (0.5%), and more held layers by 0.06 eV (3.7%), where the percentages are of those energies' mean size.", "method": "Plane-wave PAW DFT in our DFT code. rev-vdW-DF2 made the structures and vibrations, from starts that learned potentials proposed, and r²SCAN+rVV10, optB88-vdW and RPBE are single points on those structures. optB88-vdW is close kin to rev-vdW-DF2, so their agreement shows little, and RPBE has no dispersion, so it binds large fragments too weakly. A star marks what is adsorbed. Each fragment is alone in its cell on a clean face, where a film that grows is crowded and rough. Energies are electronic, with no zero-point energy unless they say so. The slab is Al56Rh56, with its lowest 56 atoms held, in a cell of 1.77 nm² by 27.5 Å, with a dipole correction. Its k-mesh is 2×2 shifted for structures and 2×2 shifted for energies, which are extrapolated from a Gaussian smearing of 0.2 eV. Each energy had a search for lower electronic states. rev-vdW-DF2's also tested for a magnet, and the other methods have spin only where it found one. Wavenumbers are with the slab held still, so by the reduced mass the stretch of a bond to one of its atoms is too low, by up to about half where that atom is much the lighter. Reactants and products are each at their lowest found, and apart, from runs that aren't among those timed here. For a metal complex that any cycle doses, a whole silane, H2, O2, O3 and N2O, that is only among the forms in which it lands from the gas. Atoms count as bonded within 1.22 times the sum of their covalent radii plus 0.1 Å, and hollows of different stacking aren't told apart.", "search": "The learned potential PET-MAD began 64 scans, and refined the lowest. Another learned potential climbed from 32 copies of the lowest tops. DFT tried 2 of the lowest paths, and a lower one may exist. Moves between sites and conformers are taken to be faster than the step. One calculator jumped between all these structures, which is the likely cause of any warning on its trajectory's energy.", "known_errors": ["Against 15 barriers of small molecules on Ru, Rh, Ir and NiAl, derived from measurements (three are those of functionals that match molecular beams, one of them RPBE), the mean absolute error was 0.41 eV (46% of the mean size) in rev-vdW-DF2, 0.50 (55%) in r²SCAN+rVV10, 0.35 (39%) in optB88-vdW and 0.16 (18%) in RPBE. On average rev-vdW-DF2 put the 7 from the gas 0.56 eV (77%) too low, the 5 splittings on the surface 0.29 eV (31%) too low and the 3 recombinations 0.28 eV (22%) too high. In rev-vdW-DF2, 29 differences between them of over 0.2 eV (0.87 on average) were 58% off, and 86% had the right sign. So rev-vdW-DF2 missed our pass mark (0.2 eV and 25%, with differences under 50% off and 85% right in sign). RPBE met it. Trends between faces are barely tested. No measured case had a halogen, a precursor or a large ligand, or was on Mo or a silicide.", "In all 26 whole reactions that were checked against tabulated enthalpies (of metal halides, carbonyls and RuO₄), all four methods put the way from the gaseous precursor to the film too far uphill, by a mean 1.6 to 1.9 eV a molecule (47% to 57% of the mean size). Their spread doesn't show this error, and how it's shared among the steps is unknown.", "A random 162 steps were searched again on PET-MAD alone, about three times as hard and from another seed. In rev-vdW-DF2 its top was over 0.1 eV lower (about 14% of a typical barrier) in 24, and that much higher in 11. Only 10 of the lower ones were converged saddles that lead to the products, and those were at most 0.5 eV lower.", "As a test of the program alone, VASP made r²SCAN+rVV10 single points on the same structures for 1099 steps of smaller fragments without spin. Its barriers differed from our DFT code's by a mean 0.004 eV (0.6% of their mean size), and by at most 0.03."], "outcome": "On the lowest proposed path DFT couldn't converge this step's saddle, so the barrier is only an estimate, which may be too high or too low. The top is no stationary point: DFT relaxed it with its reacting coordinates held where PET-MAD's path was highest, and with springs on any other bond within the adsorbate that was about to part. Its distances from the slab were held too, as a first relaxation slid away from that point or was otherwise unsound. ", "reaction_energy_eV": {"rev-vdW-DF2": -1.57, "r²SCAN+rVV10": -1.7, "optB88-vdW": -1.5, "RPBE": -0.85, "range": "0.85 eV, 60% of their mean size (0.20 eV without RPBE)", "signs": "agree"}, "in_rev-vdW-DF2": {"apart": {"Rh(C2H4)2(Cp)*": "C to 1 Rh", "H*": "H to 1 Al and 2 Rh", "Rh(C2H4)2*": "Rh to 2 Al and 2 Rh", "CpH*": "C to 1 Rh (×4)"}, "at_the_top": {"bonds_to_the_slab_Å": {"H24–Rh(s)": [1.63]}, "own_bonds_Å": {"Rh1–C2": 2.15, "Rh1–C5": 2.1, "C2–C5": 1.41, "Rh1–C8": 2.14, "Rh1–C11": 2.15, "C8–C11": 1.41, "Rh1–C14": 2.23, "Rh1–C16": 2.4, "C14–C16": 1.43, "C16–C18": 1.43, "C18–C20": 1.39, "Rh1–C22": 2.32, "C14–C22": 1.42, "C20–C22": 1.44}, "bader_charge_e": -0.13, "bader_charges_e": {"Rh1": 0.46, "C2": -0.12, "C5": -0.06, "C8": -0.12, "C11": -0.08, "C14": -0.08, "C16": -0.1, "C18": -0.06, "C20": -0.08, "C22": -0.12}, "work_function_eV": {"clean": 5.02, "with_it": 4.2}, "d_band_centre_of_the_bonded_atoms_when_clean_eV": -1.62, "largest_move_of_a_slab_atom_Å": 0.13, "structure_Å": "Rh1 0.00 0.00 3.30; C2 1.91 -0.89 2.86; H3 1.74 -1.95 2.69; H4 2.52 -0.38 2.09; C5 1.88 -0.36 4.16; H6 2.42 0.57 4.38; H7 1.76 -1.02 5.02; C8 0.72 1.94 2.78; H9 1.81 1.96 2.65; H10 0.15 2.42 1.95; C11 0.15 2.00 4.07; H12 0.77 2.01 4.96; H13 -0.85 2.42 4.19; C14 -1.24 -0.77 4.99; H15 -0.80 -0.49 5.94; C16 -2.20 -0.03 4.25; H17 -2.66 0.91 4.55; C18 -2.68 -0.88 3.20; H19 -3.50 -0.64 2.52; C20 -1.90 -2.03 3.18; H21 -2.00 -2.87 2.50; C22 -0.91 -1.92 4.22; H23 -0.22 -2.71 4.51; H24 -1.95 0.46 1.33; Rh(s) -2.40 1.04 -0.12"}}, "notes": ["Rh(C2H4)2(Cp)* is taken as it lands from the gas, with no full bond from its Rh to the slab. A form with one may be much lower, and may be the one in which it lands on another face.", "Whatever has over nine atoms other than H is in a wider cell than the rest. Each energy is taken against its own cell's clean slab."], "run_times": ["a search for a fragment's poses with the learned potential PET-MAD (135 atoms): 940 s on 16 vCPUs (AMD EPYC).", "a search for a step's saddles with the learned potential PET-MAD (136 atoms): 5,417 s on 16 vCPUs (AMD EPYC).", "rev-vdW-DF2 search for a saddle and its ends in our DFT code, with the learned potential PET-MAD choosing the steps (136 atoms): 9,280 s on 16 vCPUs (AMD EPYC).", "rev-vdW-DF2 relaxation of a slab in our DFT code (112 atoms): 67 s on 16 vCPUs (AMD EPYC).", "rev-vdW-DF2 single point on a slab in our DFT code, with a search for lower electronic states, 3 runs (112 to 136 atoms): 45 to 413 s each on 16 vCPUs (AMD EPYC, Intel Xeon).", "r²SCAN+rVV10 single point on a slab in our DFT code, with a search for lower electronic states, 2 runs (112 to 136 atoms): 139 to 243 s each on 16 vCPUs (AMD EPYC).", "optB88-vdW single point on a slab in our DFT code, with a search for lower electronic states, 2 runs (112 to 136 atoms): 38 to 94 s each on 16 vCPUs (AMD EPYC).", "RPBE single point on a slab in our DFT code, with a search for lower electronic states, 2 runs (112 to 136 atoms): 48 to 130 s each on 16 vCPUs (AMD EPYC, Intel Xeon).", "searches for saddles and their ends with a learned potential, and not DFT (136 atoms): 15 s on one shared H100.", "rev-vdW-DF2 relaxation of a held top in our DFT code, with the learned potential PET-MAD choosing the steps (136 atoms): 153 s on 16 vCPUs (AMD EPYC).", "rev-vdW-DF2 force constants of an adsorbate by finite differences in our DFT code, 4 runs (136 atoms): 976 to 2,508 s each on 16 vCPUs (AMD EPYC, Intel Xeon)."]}